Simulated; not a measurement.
{"formula": "TaPt3", "space_group": "Pmmn", "property": "phonon-limited electrical resistivity", "method": {"name": "Harmonic phonons and their coupling to the electrons by linear response in r²SCAN, without spin–orbit coupling, and then the Boltzmann equation, whose result our own script scales to the converged plasma energy", "program": "dft", "known_error": "In our tests it gave 0.35 to 1.6 times the measured resistivities of 37 compounds, and typically 0.85 times."}, "notes": ["The mesh of phonons stands for a supercell 11 Å wide. The electrons' smearing of 0.4 eV, with which the phonons were calculated, can hide a weak charge-density wave. For the sums over the Fermi surface, the phonons and their coupling were interpolated onto a much denser mesh.", "The resistivity that is given without an axis is the inverse of the conductivity's mean over directions, the mean free path is a mean too, and the plasma energy a root mean square.", "Spin–orbit coupling is left out, which may matter with Ta and Pt.", "In our tests on 20 superconductors, λ in r²SCAN was typically 1.5 times the value inferred from experiment."], "values": {"resistivity_300K_microohm_cm": 33, "resistivity_by_axis_300K_microohm_cm": {"a": 25, "b": 28, "c": 67}, "resistivity_rise_300K_percent_per_K": 0.35, "resistivity_77K_microohm_cm": 6.2, "resistivity_of_8nm_wire_along_best_of_three_axes_300K_microohm_cm": 40, "current_weighted_mean_free_path_300K_nm": 6.4, "drude_lifetime_300K_fs": 10, "electronic_thermal_conductivity_by_wiedemann_franz_300K_W_per_m_K": 22, "plasma_energy_eV": 3.8, "plasma_energy_by_axis_eV": {"a": 4.3, "b": 4.1, "c": 2.7}, "root_mean_square_fermi_speed_1e6_m_per_s": 0.42, "states_of_both_spins_at_fermi_level_per_eV_per_atom": 0.49, "electron_phonon_coupling_lambda": 0.44, "transport_electron_phonon_coupling": 0.42, "phonon_energy_below_which_half_of_the_transport_coupling_lies_meV": 13, "phonon_energy_below_which_half_of_the_resistivity_at_77K_lies_meV": 12}, "structure": {"origin_choice": 2, "cell": {"a": 4.584, "b": 5.563, "c": 4.892}, "sites": [["Ta", "2a", 0.25, 0.25, 0.1596], ["Pt", "2b", 0.25, 0.75, 0.1581], ["Pt", "4e", 0.25, -0.0001, 0.6658]], "relaxed_in": "r²SCAN", "starting_structure": "a measured one from the Crystallography Open Database"}, "ground_state": {"method": "r²SCAN", "program": "dft", "energy_above_hull_meV_per_atom": 0, "magnetic_order": "none"}, "notes_on_the_results": {"notes": ["In μΩ cm, the resistivity is 1207 times the transport coupling, λ_tr, over the square of the plasma energy in eV, times 0.98 for how fully 300 K excites the phonons, and times 0.97 for the rest: the current favours the states that scatter least, and the bands change within kT of the Fermi level. The rise with temperature and the value at 77 K are by Ziman's formula, which at 77 K lay 10 to 80% above the full Boltzmann equation in our tests.", "The wire is a square one along a, the best of three directions at right angles, whose walls scatter every electron diffusely. Wires in other directions may differ: in our two tests on cubic metals, they gave up to 7% more in NiAl, and about twice as much in ReO₃.", "The mean free path isn't scaled to the converged plasma energy, and its convergence with the mesh for the Fermi surface wasn't checked. With an eighth of the points on the mesh for the Fermi surface, the resistivity comes out 2% higher, and changes by up to 4% along single directions, and the wire's differs by 3%. The full mesh's density of states is within 3% of the converged one. The phonons' own mesh wasn't refined. At q = (0, 0.5, 0), q = (0, 0.5, 0.5), q = (0.5, 0, 0), q = (0.5, 0, 0.5), q = (0.5, 0.5, 0) and q = (0.5, 0.5, 0.5) in the reciprocal axes of the cell that is given, where a distortion would double the primitive cell, the phonons are merely interpolated, so an instability there could be missed."]}, "run_times": {"this_property": ["r²SCAN single point, 2 runs (8 atoms): 6 s (72 k-points) and 12 s (720 k-points) on 4 vCPUs (AMD EPYC).", "r²SCAN relaxation (8 atoms, 300 k-points, 4 steps): 3 s on one H100 GPU.", "r²SCAN DFPT electron–phonon coupling with its ground state, Boltzmann resistivity and Eliashberg equations (8 atoms, 324 k-points, 12-point q-mesh, 6,144-point fine k- and q-mesh): 2.3 h on 60 vCPUs (Intel Xeon).", "Together these used 138 vCPU-hours and 3 s of an H100."]}}